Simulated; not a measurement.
{"property": "local vibrational modes of a defect", "host": "germanium", "formula": "Ge", "defect": "S on a site of Ge", "symbol": "S_Ge", "charge": "+2", "space_group_of_the_host": "Fd-3m", "series": ["Local modes of an atom on a site of Ge in germanium", "Local modes of S_Ge in germanium, by charge", "Local modes of S_Ge(+2) across hosts"], "method": "Every value is calculated by DFT, and not measured, in the plane-wave PAW program VASP 6.6.1, and is in the meta-GGA r²SCAN unless it's under another method's name. The cell has 64 sites, on the measured lattice (at 298 K, doi:10.1107/S0021889875010965), with a shifted 2×2×2 k-mesh, a cutoff of 500 eV and the PAW files Ge_d and S_GW. Its charge has a uniform background, and its forces no correction for that. Each run began with a rough one in PBEsol, from neutral atoms, whose mismatch in charge can set off a BRMIX warning there. The form and spin that it starts from were the lowest at this charge in HSE06, in a search of many sites, shapes and spins in our DFT code, on an earlier build, in which this charge is stable for some Fermi levels. That leaves out states whose carrier spreads into the host's bands. Such a search misses a lower form in about 4% of cases. r²SCAN relaxed that start, and moved the light atom (S#1) by ±0.02 Å along three axes. The other force constants began as the perfect supercell's in r²SCAN, with guessed springs for new bonds. Those that a local mode needs were then calculated, by further moves along it, until at least 95% of it lay along calculated moves. That analysis is by our own code. To compare methods, r²SCAN, the screened hybrid HSE06 and the GGAs PBEsol and RPBE were each set to relax the defect in a cell of 64 sites with one k-point, and to move one light atom there along its stiffest axis. All keep that one lattice. Each method's own would change its values. There is no dispersion term, spin–orbit coupling, temperature or zero-point expansion of the lattice.", "lab_check": "For modes of heavier atoms, r²SCAN passed a check against 45 measured lines in semiconductors, with none in an oxide. It found no mode for one. Its harmonic values of the rest were 2.0% off on average and 9% at worst, and its changes between defects in one host were 8% off, with the right sign in 269 of the 270 that were over 3%. HSE06 was about 2% off, and PBEsol and RPBE 3 to 4% too low. Over both H and heavier atoms, 45 isotope shifts were 4.6% off. Most of the measured lines were read in abstracts, reviews and tables, and no mode in a gap of the host's bands was among them.", "known_error": "No larger cell was tried in this host. In silicon, a cell of this size with this k-mesh mostly gave wavenumbers up to 3% lower than one of 216 sites, and another structure for H beside Pt or Ag. Harder PAW files at 950 eV changed 115 defects' modes by 0.5% on average and 7% at most. Moving every atom changed three defects' by at most 0.2%. A mode near a band's edge can count as local in one cell and not in another, and one can be missed if it's weakly localised, above all in a gap, or if it lies mostly on a displaced neighbour. Under 1,000 cm⁻¹ HSE06's values, which come from its forces, are now and then rough. ", "definitions": "A local mode here lies outside the perfect crystal's phonon bands (over 1% above their top, or in a gap and 2.5% clear of them), and has at least 30% of its kinetic energy on the light atoms and their neighbours. The defect's other atoms may have modes of their own, which are given apart, and only where they were calculated and lie over 2% above the bands. The point group is that of the atoms within about 3 Å of the defect, to 0.05 Å. Modes that it makes degenerate are given as one, at their mean, since the cell's shape and its k-points can split them, and can lower the point group too. Wavenumbers are harmonic unless they're called anharmonic, and are for each element's commonest isotope. Whether a mode shows in infrared absorption or Raman scattering isn't calculated. A light atom's force constants and own wavenumbers are with every other atom held, along its three principal axes, and aren't lines of a spectrum. Its quartiles are those of the wavenumbers among which its kinetic energy along that axis is shared once all atoms move. Inside the host's bands these are rough, since they rest mostly on the perfect crystal's force constants, and are no sharp lines. A small v is a vacancy.", "structure_in_r²SCAN": {"shape": "One S lies on a 4-fold site of Ge, with 4 Ge at 2.52 Å.", "point_group": "Td", "atoms_Å": {"S#1": "0.000 0.000 0.000", "Ge#2": "-1.454 -1.454 1.454", "Ge#3": "1.456 1.456 1.455", "Ge#4": "-1.455 1.456 -1.456", "Ge#5": "1.456 -1.455 -1.456"}, "largest_force_left_eV/Å": 0.009}, "electrons_in_r²SCAN": {"net_spin_μB": 0, "least_gap_within_one_spin_at_the_k_point_eV": 0.6, "energies_of_other_net_spins_above_it_unrelaxed_with_64_sites_and_one_k_point_eV": {"2 μB": 0.54}}, "top_of_the_host's_phonon_bands_in_r²SCAN": "297 cm⁻¹, from the force constants of a perfect cell of 216 sites.", "local_modes": "In r²SCAN none was found about S#1, whose motion is shared among the host's own modes, or only weakly localised.", "light_atoms_in_r²SCAN": [{"atom": "S#1", "neighbours_Å": {"Ge#2": 2.518, "Ge#3": 2.521, "Ge#5": 2.522, "Ge#4": 2.522}, "principal_axes": [{"axis": "-0.39 -0.60 0.70", "force_constant_eV/Å²": 5.44, "own_wavenumber_cm⁻¹": 215, "quartiles_cm⁻¹": [200, 220, 220]}, {"axis": "-0.89 0.44 -0.11", "force_constant_eV/Å²": 5.41, "own_wavenumber_cm⁻¹": 215, "quartiles_cm⁻¹": [200, 220, 220]}, {"axis": "0.24 0.67 0.70", "force_constant_eV/Å²": 5.38, "own_wavenumber_cm⁻¹": 214, "quartiles_cm⁻¹": [200, 210, 220]}]}], "own_wavenumber_of_S#1_along_its_stiffest_axis": {"by_method_with_64_sites_and_one_k_point_cm⁻¹": {"r²SCAN": 221, "HSE06": 228, "PBEsol": 218, "RPBE": 224}, "methods'_range_as_%_of_their_mean": 4.6}, "bonds_by_method_with_64_sites_and_one_k_point_Å": {"mean from S#1 to Ge#2, Ge#3, Ge#5 and Ge#4": {"r²SCAN": 2.522, "HSE06": 2.519, "PBEsol": 2.516, "RPBE": 2.516}}, "host_crystal": {"primitive_cell_Å": ["0.0000 2.8289 -2.8289", "-2.8285 -2.8288 0.0000", "0.0000 2.8289 2.8289"], "supercell_matrices": {"64 sites": [[2, 4, 2], [2, 0, 2], [2, 0, -2]]}}, "run_times": ["r²SCAN relaxation, force constants and local modes, in VASP, in the small cell, on a 2×2×2 k-mesh (64 atoms): 2,108 s on 32 vCPUs (Intel Xeon).", "r²SCAN relaxation and displacements, in VASP, in the small cell (64 atoms): 798 s on 16 vCPUs (Intel Xeon).", "HSE06 relaxation and displacements, in VASP, in the small cell (64 atoms): 1,922 s on 32 vCPUs (AMD EPYC).", "PBEsol relaxation and displacements, in VASP, in the small cell (64 atoms): 430 s on 16 vCPUs (AMD EPYC).", "RPBE relaxation and displacements, in VASP, in the small cell (64 atoms): 424 s on 16 vCPUs (AMD EPYC).", "r²SCAN single point at another spin, in VASP, in the small cell (64 atoms): 232 s on 32 vCPUs (AMD EPYC)."]}